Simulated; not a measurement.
{"series": "Scattering at the faces of Mo (bcc), with half of a further layer, on random sites, and then about 4 Cl atoms on each nm², laid at random and annealed", "what_changes": "the face", "about": "These values are gathered from the members' own records, and the series may have further members that aren't given here. A pair of members is compared in the methods that have both. The methods disagree on it if two put it in opposite orders, each by more than any stated margin, and it's otherwise too close to tell if one is within that margin. Signs are counted likewise. A percentage is null where the mean size is within the margin. Agreement between methods doesn't show that they're right.", "quantities": [{"quantity": "drift_lost", "methods_and_checks": ["Plane-wave PAW DFT in the DFT code gave the probabilities with which the face reflects each Bloch state at the Fermi level of a half-infinite crystal into each other one. Boltzmann's equation then gave what that costs a current along the face, with the crystal's own band velocities and one mean free path for all states. Nothing is fitted. Structures were relaxed in r²SCAN (with rVV10 under a sheet), in cells about 1 nm wide, but for steps and ordered layers. A learned potential first relaxed any defects and roughness, and annealed or melted any cover that was laid at random, which may have ordered. All methods share those structures. Faces and their endings were chosen by their geometry, and not by their energies. drift_lost is 0 for a face that keeps every electron's velocity along it, and 1 for a diffuse one, and it passes 1 where electrons are turned back. One minus it is the specularity that gives a thick film the same resistivity under Fuchs' boundary condition on this crystal's own Fermi surface. That isn't the one that the free-electron formula would fit, nor the share that keeps its wavevector. The added resistivity times the thickness is for one such face on a film that is much thicker than the mean free path, and doesn't depend on that path. Both are means over the current's directions in the face, unless one is named. A point defect's cross-section is the rise in drift_lost over the flat bare face's, times the area for each defect. The atoms are frozen. Left out are roughness on scales beyond the cell, any conduction by surface states or by a covering layer itself, collisions while an electron lingers at the face, and a thin film's own quantised bands. This method missed its lab check. The main method differed from 14 measured rises in resistivity of thin single-crystal films, of 6 elemental metals, by a factor of 1.8 on average (all too low), with a guessed roughness or cover and the other face diffuse. In the one magnet it was over fourfold too low. It differed from 12 measured effects of covering or roughening a face by a factor of 2.0 on average, and on differences between one metal's covers did hardly better than predicting none. Nearly all of those measurements are from one laboratory. No compound has a firm check. Earlier calculations of scattering at faces missed too. For adsorbates in eight small cells, a cutoff of 570 eV, a thicker slab and a denser self-consistent mesh each moved drift_lost by at most 1.5%, four times the summed k-points by at most 3% (but one bare face's by 7%), and a deeper and finer relaxation by at most 6%. Cells 1.5 times as wide moved it by at most 3% for four rough faces and by +13% for an oxidised one, and raised four lone adsorbates' cross-sections by 0 to 23%. A smearing of 0.2 eV can itself change a face's reflections. Quantum wave packets, in tight-binding models fitted to DFT, were run on wide unrelaxed films 4 to 10 nm thick, with a lifetime of 15 fs. Their rise over the bulk's resistivity was the following multiple of this model's for the same finite film: 1.07 to 1.4 for rough Cu(111) and Cu(100), 1.4 to 1.6 for rough Rh(111), 1.6 to 2.4 for rough Mo(100), 0.8 to 0.9 for flat Cu(111), 1.2 to 1.3 for flat Rh(111), and 1.6 to 1.9 for flat Mo(100). On flat Cu(100) they gave a rise of 2 to 4%, where this model gives under 0.5%."], "members": [{"member": "Mo(110)", "note": "A whole layer of the conductor is 2.23 Å thick. Its two samples' drift_lost differs by 0.06.", "r²SCAN": 0.784, "PBEsol": 0.802, "LAK": 0.787}, {"member": "Mo(100)", "note": "A whole layer of the conductor is 1.58 Å thick. In this cell the flat bare face is reconstructed, with its outermost atoms 0.25 Å rms off the crystal's period. It may differ in another cell or when warm.", "r²SCAN": 0.828, "PBEsol": 0.826, "LAK": 0.827}, {"member": "Mo(211)", "note": "A whole layer of the conductor is 1.29 Å thick.", "r²SCAN": 0.794, "PBEsol": 0.809, "LAK": 0.796}], "agreement": {"margin": 0.02, "all methods": {"on_each_member's_sign": {"agree": 3, "disagree": 0}, "on_each_pair's_order": {"agree": 1, "disagree": 0, "too_close_to_tell": 2}}, "PBEsol against r²SCAN": {"on_each_member's_sign": {"agree": 3, "disagree": 0}, "on_each_pair's_order": {"agree": 1, "disagree": 0, "too_close_to_tell": 2}, "mean_difference": 0.0103, "mean_absolute_difference_as_percent_of_the_mean_size": 1.5, "mean_absolute_difference_in_changes_between_members_as_percent_of_their_mean_size": 45.5}, "LAK against r²SCAN": {"on_each_member's_sign": {"agree": 3, "disagree": 0}, "on_each_pair's_order": {"agree": 2, "disagree": 0, "too_close_to_tell": 1}, "mean_difference": 0.00133, "mean_absolute_difference_as_percent_of_the_mean_size": 0.2, "mean_absolute_difference_in_changes_between_members_as_percent_of_their_mean_size": 9.1}}}, {"quantity": "one face's added resistivity times the film's thickness, in µΩ cm nm", "methods_and_checks": ["Plane-wave PAW DFT in the DFT code gave the probabilities with which the face reflects each Bloch state at the Fermi level of a half-infinite crystal into each other one. Boltzmann's equation then gave what that costs a current along the face, with the crystal's own band velocities and one mean free path for all states. Nothing is fitted. Structures were relaxed in r²SCAN (with rVV10 under a sheet), in cells about 1 nm wide, but for steps and ordered layers. A learned potential first relaxed any defects and roughness, and annealed or melted any cover that was laid at random, which may have ordered. All methods share those structures. Faces and their endings were chosen by their geometry, and not by their energies. drift_lost is 0 for a face that keeps every electron's velocity along it, and 1 for a diffuse one, and it passes 1 where electrons are turned back. One minus it is the specularity that gives a thick film the same resistivity under Fuchs' boundary condition on this crystal's own Fermi surface. That isn't the one that the free-electron formula would fit, nor the share that keeps its wavevector. The added resistivity times the thickness is for one such face on a film that is much thicker than the mean free path, and doesn't depend on that path. Both are means over the current's directions in the face, unless one is named. A point defect's cross-section is the rise in drift_lost over the flat bare face's, times the area for each defect. The atoms are frozen. Left out are roughness on scales beyond the cell, any conduction by surface states or by a covering layer itself, collisions while an electron lingers at the face, and a thin film's own quantised bands. This method missed its lab check. The main method differed from 14 measured rises in resistivity of thin single-crystal films, of 6 elemental metals, by a factor of 1.8 on average (all too low), with a guessed roughness or cover and the other face diffuse. In the one magnet it was over fourfold too low. It differed from 12 measured effects of covering or roughening a face by a factor of 2.0 on average, and on differences between one metal's covers did hardly better than predicting none. Nearly all of those measurements are from one laboratory. No compound has a firm check. Earlier calculations of scattering at faces missed too. For adsorbates in eight small cells, a cutoff of 570 eV, a thicker slab and a denser self-consistent mesh each moved drift_lost by at most 1.5%, four times the summed k-points by at most 3% (but one bare face's by 7%), and a deeper and finer relaxation by at most 6%. Cells 1.5 times as wide moved it by at most 3% for four rough faces and by +13% for an oxidised one, and raised four lone adsorbates' cross-sections by 0 to 23%. A smearing of 0.2 eV can itself change a face's reflections. Quantum wave packets, in tight-binding models fitted to DFT, were run on wide unrelaxed films 4 to 10 nm thick, with a lifetime of 15 fs. Their rise over the bulk's resistivity was the following multiple of this model's for the same finite film: 1.07 to 1.4 for rough Cu(111) and Cu(100), 1.4 to 1.6 for rough Rh(111), 1.6 to 2.4 for rough Mo(100), 0.8 to 0.9 for flat Cu(111), 1.2 to 1.3 for flat Rh(111), and 1.6 to 1.9 for flat Mo(100). On flat Cu(100) they gave a rise of 2 to 4%, where this model gives under 0.5%."], "members": [{"member": "Mo(110)", "note": "A whole layer of the conductor is 2.23 Å thick. Its two samples' drift_lost differs by 0.06.", "r²SCAN": 8.26, "PBEsol": 8.22, "LAK": 8.57}, {"member": "Mo(100)", "note": "A whole layer of the conductor is 1.58 Å thick. In this cell the flat bare face is reconstructed, with its outermost atoms 0.25 Å rms off the crystal's period. It may differ in another cell or when warm.", "r²SCAN": 10.6, "PBEsol": 10.12, "LAK": 11.12}, {"member": "Mo(211)", "note": "A whole layer of the conductor is 1.29 Å thick.", "r²SCAN": 9.1, "PBEsol": 9.02, "LAK": 9.44}], "agreement": {"margin": 0.3, "all methods": {"on_each_member's_sign": {"agree": 3, "disagree": 0}, "on_each_pair's_order": {"agree": 3, "disagree": 0}}, "PBEsol against r²SCAN": {"on_each_member's_sign": {"agree": 3, "disagree": 0}, "on_each_pair's_order": {"agree": 3, "disagree": 0}, "mean_difference": -0.2, "mean_absolute_difference_as_percent_of_the_mean_size": 2.1, "mean_absolute_difference_in_changes_between_members_as_percent_of_their_mean_size": 18.8}, "LAK against r²SCAN": {"on_each_member's_sign": {"agree": 3, "disagree": 0}, "on_each_pair's_order": {"agree": 3, "disagree": 0}, "mean_difference": 0.39, "mean_absolute_difference_as_percent_of_the_mean_size": 4.2, "mean_absolute_difference_in_changes_between_members_as_percent_of_their_mean_size": 9.0}}}]}